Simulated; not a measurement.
{"title": "On amorphous GaF₃, one Ga atom takes 1 HCOO in exchange for the surface's halide", "sort": "ligand exchange", "process": "A model of a step in thermal atomic layer etching. Materials and reagents are varied systematically, so this pair needn't be a known or workable etch.", "surface": "amorphous GaF₃. The reacting atom is one of the top Ga atoms, chosen for its low coordination. It starts with 5 F as neighbours, of which 1 F is terminal.", "notation": "Each energy is that of its equation's right side less the left, so it's negative where energy is released. What isn't in square brackets is a gas.", "series": [{"series": "On fluorides and fluorinated surfaces, a metal atom takes 1 HCOO in exchange for the surface's halide", "what_changes": "the surface", "here": "amorphous GaF₃"}, {"series": "On surfaces of GaF₃, a metal atom takes 1 HCOO in exchange for the surface's halide", "what_changes": "the face or the site", "here": "amorphous GaF₃"}, {"series": "On amorphous GaF₃, one Ga atom takes 1 of an anionic ligand in exchange for the surface's halide", "what_changes": "the ligand", "here": "HCOO"}, {"series": "On amorphous GaF₃, one Ga atom takes one HCOO after another", "what_changes": "their number", "here": 1}], "method": {"slab": "The slab is the lowest of 16 melts that were quenched within about 25 ps by the learned potential PET-MAD with D3(BJ). Both its sides were relaxed in r²SCAN+rVV10 before its lowest atoms were held. For this record DFT relaxed all but the 37 held atoms of the slab's 96 (Ga₂₄F₇₂), in a periodic cell of 11.80 by 11.80 Å at 90° (1.39 nm²) that is 30 Å high.", "dft": "Plane-wave PAW DFT in our DFT code, with a cutoff of 570 eV (around which the plane waves fade out), the Γ point alone, Gaussian smearing of 0.02 eV and a dipole correction. Each gas is one molecule in a box, at the same cutoff. Structures were converged on r²SCAN+rVV10's own forces, to 0.03 eV/Å unless a doubt says otherwise, by our optimiser, in which a learned potential only chooses the next point. Each energy is then a single point with a search for lower electronic states, magnetic ones included. The values in HSE06-D3(BJ), rev-vdW-DF2, RPBE and ωB97M-V are such single points on r²SCAN+rVV10's structures, and not those methods' own minima or saddles. RPBE has no dispersion term, so can put a state that dispersion binds, as it does a large adsorbed molecule, far too high.", "search": "Each changed surface was searched with the potential PET-MAD-S 1.6, learned from r²SCAN without spin, with D3(BJ) added, in 144 to 672 relaxations from random starts, short hot dynamics, ligands placed anew and hops of anions. Only forms in which every ligand is whole and bonded to the reacting atom, and no other metal atom has moved by over 1.6 Å, were counted. Those counts include a deeper search, from new starts and with more moves of anions, for the surface without its Ga atom and 3 F. The vacancy was also searched without the limit on moves. Molecules' shapes and spins were searched with the learned potential OrbMol-v2. DFT relaxed the lowest one or few of each, and its own lowest is given. A lower form may exist."}, "known_errors": ["This sort missed our check against the temperatures at which chlorosilanes and TiCl₄ begin to etch fluoride powders, which tests only an order. Over 17 cases, the energy of an atom's whole removal from one flat face in r²SCAN+rVV10 put 28 of 38 like pairs (74%) in the measured order, where the mark was 75% and chance gives 50%. Those cases rest on seven slabs, and no other ligand or sort of surface was tested.", "A search with twice the effort and another seed led DFT to a form of one of the changed surfaces over 0.1 eV lower in 11 of 46 repeated cases (by up to 1.33 eV). Those repeats were made without any deeper search. On halides, slabs with 1.5 to 2.1 times the atoms changed 12 cases' energies by 0.076 eV on average (2.1% of their mean size), and by at most 0.22. VASP, on the same structures and where it found the same total moments, changed 26 cases' energies by 0.035 eV on average (1.3% of their mean size), and by at most 0.18. A finer k-mesh changed 24 cases' energies by 0.007 eV on average (0.2% of their mean size), and by at most 0.08.", "With two or more ligands on the atom, one search alone can miss a far lower form. ", "Molecules and crystals passed our check of the changes between like cases, against measured or tabulated enthalpies, which include the vibrations that these energies lack. r²SCAN+rVV10's mean errors, with their shares of the enthalpies' mean size, were 0.17 eV (5%) for 19 sublimations of halides, 0.10 eV (9%) for 13 gaseous dimers and adducts, 0.31 eV (33%) for 9 gas reactions that each exchange two to four F for Cl (half of it from InF₃ alone) and 0.33 eV (35%) for 4 reactions that form gaseous acetylacetonates. In the first two groups its values mostly lie above the enthalpies. On r²SCAN+rVV10's structures the four shares were 4, 8, 50 and 52% in HSE06-D3(BJ); 11, 10, 39 and 46% in rev-vdW-DF2; 43, 42, 41 and 53% in RPBE; 4, 5, 35 and 24% in ωB97M-V.", "Energies are electronic ones, extrapolated to no smearing, with no zero-point, thermal or entropy terms and no spin–orbit coupling. They hold for this slab and coverage, and the slab's size wasn't varied for this case.", "These are differences between minima. No barrier was calculated, nor any decomposition of the ligands, and each gas is the one written molecule, though some would condense or form larger ones."], "doubts": ["An amorphous surface has many unlike sites, and this is one site of one small model."], "values": [{"quantity": "energy to take up the last ligand from its acid", "definition": "[the starting surface] + HCOOH → [the surface with 1 HCOO on its Ga atom and 1 F fewer] + HF", "eV": {"r²SCAN+rVV10": -0.45, "HSE06-D3(BJ)": -0.4, "rev-vdW-DF2": -0.31, "RPBE": 0.19, "ωB97M-V": -0.44}, "agreement": "The 4 methods with dispersion agree on the sign, and span 0.14 eV, or 31% of r²SCAN+rVV10's value. RPBE, without dispersion, has the opposite sign to r²SCAN+rVV10."}, {"quantity": "energy for the atom to leave with its ligands", "definition": "[the surface with 1 HCOO on its Ga atom and 1 F fewer] → [the surface without its Ga atom and 3 F] + GaF₂(HCOO)", "eV": {"r²SCAN+rVV10": 3.08, "HSE06-D3(BJ)": 2.75, "rev-vdW-DF2": 2.38, "RPBE": 1.24, "ωB97M-V": 2.97}, "agreement": "The 4 methods with dispersion agree on the sign, and span 0.70 eV, or 23% of r²SCAN+rVV10's value. RPBE, without dispersion, has the same sign as r²SCAN+rVV10."}, {"quantity": "energy for the atom to leave as its plain halide", "definition": "[the starting surface] → [the surface without its Ga atom and 3 F] + GaF₃", "eV": {"r²SCAN+rVV10": 3.1, "HSE06-D3(BJ)": 2.78, "rev-vdW-DF2": 2.46, "RPBE": 1.69, "ωB97M-V": 2.98}, "agreement": "The 4 methods with dispersion agree on the sign, and span 0.64 eV, or 21% of r²SCAN+rVV10's value. RPBE, without dispersion, has the same sign as r²SCAN+rVV10."}, {"quantity": "energy of the whole removal from this site", "definition": "[the starting surface] + HCOOH → [the surface without its Ga atom and 3 F] + GaF₂(HCOO) + HF", "eV": {"r²SCAN+rVV10": 2.63, "HSE06-D3(BJ)": 2.35, "rev-vdW-DF2": 2.07, "RPBE": 1.43, "ωB97M-V": 2.54}, "agreement": "The 4 methods with dispersion agree on the sign, and span 0.56 eV, or 21% of r²SCAN+rVV10's value. RPBE, without dispersion, has the same sign as r²SCAN+rVV10."}, {"quantity": "energy of the vacancy's healing", "definition": "[the surface without its Ga atom and 3 F] → [the surface without its Ga atom and 3 F, with its other metal atoms free to change sites]", "eV": {"HSE06-D3(BJ)": 0.04, "rev-vdW-DF2": -0.03, "RPBE": 0.35}}], "notes": ["The energies of leaving and removal are to the vacancy at the atom's own site. Adding the energy of healing gives them once its neighbours have moved."], "states": {"about": "All of these are r²SCAN+rVV10's, unless a key names another method. An atom's number is its place in the cell, and a bonded neighbour is any atom within about 1.3 times the sum of the covalent radii. A slab's gap and edges are those of the whole thin slab at its k-points, surface states and underside included, so they aren't the material's own. Where a molecule has no bound empty level, its LUMO is a state of its box. The dipole is the whole cell's, and is positive where its positive end is on top. Numbers differ from state to state. Positions are those of the reacting atom, its ligands and their bonded neighbours, or of the atoms around a vacancy, with the vacuum along +z.", "each": [{"state": "the starting surface", "formula": "Ga₂₄F₇₂", "bonded_neighbours_Å": {"Ga78": "F61 1.71, F7 1.83, F3 1.85, F26 1.97, F21 2.09"}, "bonds_that_tie_it_to_the_surface_Å": {"Ga78": [1.83, 1.85, 1.97, 2.09]}, "bader_charges_e": {"Ga78": 2.18}, "gap_eV": {"r²SCAN+rVV10": 4.3, "HSE06-D3(BJ)": 5.83}, "band_edges_from_the_vacuum_eV": {"r²SCAN+rVV10": {"highest_filled": -9.67, "lowest_empty": -5.37}, "HSE06-D3(BJ)": {"highest_filled": -10.86, "lowest_empty": -5.03}}, "dipole_e_Å": -0.21, "positions_Å": "F3 10.85 13.20 14.42; F7 8.50 12.63 12.60; F21 9.53 10.95 14.22; F26 8.63 14.87 13.99; F61 8.07 12.76 15.72; Ga78 9.02 12.97 14.32"}, {"state": "the surface with 1 HCOO on its Ga atom and 1 F fewer", "formula": "Ga₂₄CHO₂F₇₁", "other_starts_relaxed_by_dft_lie_higher_by_eV": [0.1, 0.24, 0.34], "bonded_neighbours_Å": {"Ga77": "F60 1.74, F7 1.87, F3 1.94, F21 1.96, O96 1.94"}, "bonds_that_tie_it_to_the_surface_Å": {"Ga77": [1.87, 1.94, 1.96]}, "ligands'_bonds_to_metal_atoms_Å": ["HCOO: O96–Ga77 1.94, O98–Ga91 1.89"], "rise_from_its_starting_place_Å": 0.24, "bader_charges_e": {"Ga77": 2.15, "O96": -1.2, "O98": -1.29, "sum over the ligands": -0.61}, "gap_eV": {"r²SCAN+rVV10": 4.5, "HSE06-D3(BJ)": 5.85}, "band_edges_from_the_vacuum_eV": {"r²SCAN+rVV10": {"highest_filled": -9.37, "lowest_empty": -4.88}, "HSE06-D3(BJ)": {"highest_filled": -10.36, "lowest_empty": -4.51}}, "dipole_e_Å": 0.15, "positions_Å": "F3 10.84 12.88 14.39; F7 8.54 12.72 12.73; F21 9.55 10.71 14.29; F60 7.42 11.99 15.19; Ga77 8.94 12.56 14.55; Ga91 7.27 16.02 12.74; O96 9.07 14.08 15.76; C97 8.71 15.16 15.24; O98 8.41 15.21 14.01; H99 8.69 16.06 15.86"}, {"state": "HCOOH", "formula": "CH₂O₂", "bonded_neighbours_Å": {"H1": "O2 0.97"}, "bader_charges_e": {"H1": 0.59, "O4": -1.21}}, {"state": "HF", "formula": "HF", "bonded_neighbours_Å": {"H1": "F2 0.92"}, "bader_charges_e": {"H1": 0.72, "F2": -0.72}}, {"state": "the surface without its Ga atom and 3 F", "formula": "Ga₂₃F₆₉", "other_starts_relaxed_by_dft_lie_higher_by_eV": [0.23, 0.3, 0.41, 0.44], "bonded_neighbours_Å": {"F7": "Ga89 1.86, Ga78 1.90", "Ga89": "F20 1.72, F7 1.86, F27 1.88, F69 1.89, F19 1.99", "F20": "Ga89 1.72", "Ga85": "F19 1.84, F14 1.89, F2 1.89, F27 1.91, F42 1.91, F36 1.92", "F58": "Ga88 1.86, Ga91 2.01", "Ga88": "F58 1.86, F56 1.89, F51 1.90, F52 1.90, F45 1.91, F43 1.96", "Ga92": "F10 1.86, F34 1.87, F14 1.88, F21 1.88, F68 1.89, F35 1.91", "Ga91": "F3 1.72, F35 1.82, F56 1.90, F9 1.92, F58 2.01"}, "gap_eV": {"r²SCAN+rVV10": 4.92, "HSE06-D3(BJ)": 6.46}, "dipole_e_Å": 0.08, "positions_Å": "F7 -3.28 12.75 12.70; F20 -2.81 10.22 14.37; F58 -3.28 16.38 13.69; Ga85 0.28 12.53 12.82; Ga88 -4.76 16.15 12.58; Ga89 -2.33 11.18 13.03; Ga91 -2.24 17.69 12.59; Ga92 -0.26 15.35 10.89"}, {"state": "GaF₂(HCOO)", "formula": "GaCHO₂F₂", "bonded_neighbours_Å": {"Ga1": "F3 1.72, F2 1.72, O4 1.98, O6 1.98, C5 2.29"}, "bader_charges_e": {"Ga1": 2.03, "F2": -0.71, "F3": -0.71, "O4": -1.21, "O6": -1.21}, "homo_lumo_gap_eV": {"r²SCAN+rVV10": 6.51, "HSE06-D3(BJ)": 7.94}, "positions_Å": "Ga1 8.55 9.16 7.95; F2 8.67 9.92 9.49; F3 9.06 9.98 6.51; O4 8.94 7.22 7.96; C5 7.70 7.04 7.80; O6 6.93 8.04 7.72; H7 7.30 6.02 7.73"}, {"state": "GaF₃", "formula": "GaF₃", "bonded_neighbours_Å": {"Ga1": "F4 1.72, F2 1.72, F3 1.72"}, "bader_charges_e": {"Ga1": 2.07, "F4": -0.69}}, {"state": "the surface without its Ga atom and 3 F, with its other metal atoms free to change sites", "formula": "Ga₂₃F₆₉", "other_starts_relaxed_by_dft_lie_higher_by_eV": [0.0, 0.36, 0.37, 0.51], "bonded_neighbours_Å": {"F3": "Ga85 1.89, Ga89 1.92", "F7": "Ga89 1.87, Ga78 1.89", "Ga89": "F20 1.72, F7 1.87, F36 1.90, F3 1.92, F69 1.92", "F20": "Ga89 1.72", "F58": "Ga88 1.88, Ga91 1.97", "Ga88": "F58 1.88, F51 1.88, F56 1.90, F45 1.91, F52 1.92, F43 1.93", "Ga79": "F36 1.85, F32 1.90, F48 1.90, F33 1.91, F19 1.94, F27 2.00", "Ga92": "F34 1.86, F10 1.87, F21 1.87, F14 1.88, F68 1.88, F35 1.92"}, "gap_eV": {"r²SCAN+rVV10": 4.79, "HSE06-D3(BJ)": 6.33}, "dipole_e_Å": 0.28}]}, "run_times": ["r²SCAN+rVV10 relaxation in our DFT code, with the learned potential PET-MAD choosing the steps, 15 runs (92 to 99 atoms): 38 to 102 s each on 16 vCPUs (AMD EPYC, Intel Xeon).", "r²SCAN+rVV10 single point in our DFT code, with a search for lower electronic states, 15 runs (92 to 99 atoms): 47 to 250 s each on 16 vCPUs (AMD EPYC, AMD EPYC 9755, Intel Xeon).", "search for low forms with the learned potential PET-MAD and D3(BJ), 6 runs (92 to 99 atoms): 810 to 5,409 s each on 16 vCPUs (AMD EPYC, Intel Xeon).", "rev-vdW-DF2 single point in our DFT code, with a search for lower electronic states, 4 runs (92 to 99 atoms): 33 to 137 s each on 16 vCPUs (AMD EPYC, Intel Xeon).", "RPBE single point in our DFT code, with a search for lower electronic states, 4 runs (92 to 99 atoms): 45 to 85 s each on 16 vCPUs (Intel Xeon, Intel Xeon 6975P-C).", "HSE06-D3(BJ) single point in our DFT code, with a search for lower electronic states, 3 runs (92 to 96 atoms): 14 to 22 s each on one H100.", "ωB97M-V single point in our DFT code, with a search for lower electronic states, 3 runs (92 to 96 atoms): 26 to 29 s each on one H100.", "HSE06-D3(BJ) single point in our DFT code, with a search for lower electronic states (99 atoms): 376 s on 16 vCPUs (AMD EPYC 9755).", "ωB97M-V single point in our DFT code, with a search for lower electronic states (99 atoms): 1,020 s on 16 vCPUs (AMD EPYC).", "search for a molecule's low forms with the learned potential OrbMol-v2, 4 runs (2 to 7 atoms): 11 to 17 s each on 8 vCPUs (AMD EPYC).", "r²SCAN+rVV10 relaxation of a molecule in our DFT code, with the learned potential OrbMol-v2 choosing the steps, 4 runs (2 to 7 atoms): 12 to 23 s each on 16 vCPUs (AMD EPYC).", "r²SCAN+rVV10 single point of a molecule in our DFT code, with a search for lower electronic states, 4 runs (2 to 7 atoms): 29 to 61 s each on 8 vCPUs (AMD EPYC).", "rev-vdW-DF2 single point of a molecule in our DFT code, with a search for lower electronic states, 4 runs (2 to 7 atoms): 18 to 29 s each on 8 vCPUs (AMD EPYC).", "RPBE single point of a molecule in our DFT code, with a search for lower electronic states, 4 runs (2 to 7 atoms): 9 to 14 s each on 8 vCPUs (AMD EPYC).", "HSE06-D3(BJ) single point of a molecule in our DFT code, with a search for lower electronic states, 3 runs (2 to 5 atoms): 19 to 28 s each on 8 vCPUs (AMD EPYC).", "ωB97M-V single point of a molecule in our DFT code, with a search for lower electronic states, 3 runs (2 to 5 atoms): 61 to 72 s each on 8 vCPUs (AMD EPYC).", "HSE06-D3(BJ) single point of a molecule in our DFT code, with a search for lower electronic states (7 atoms): 9 s on one H200.", "ωB97M-V single point of a molecule in our DFT code, with a search for lower electronic states (7 atoms): 16 s on one H200."]}